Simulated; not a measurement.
{"title": "Selective deposition: Hf(OiPr)₄ [tetraisopropoxohafnium] on a layer of the inhibitor SiMe₂(NMe₂)₂ [bis(dimethylamino)dimethylsilane] on amorphous HfO₂ with 6.7 OH per nm²", "layer": {"each_molecule_binds_by": "SiMe₂(NMe₂)₂ + H* → SiC₄H₁₂N* + C₂H₇N", "molecules_in_the_full_cell": 2, "molecules_per_nm2": 1.7, "note": "The layer is taken as given here, whether or not it would form and last at a process's temperature."}, "notation": "A star marks what is bound to the surface, and an inhibitor's group is written as its formula in square brackets.", "series": [{"series": "Selective deposition: Hf(OiPr)₄ [tetraisopropoxohafnium] on a layer of SiMe₂(NMe₂)₂ [bis(dimethylamino)dimethylsilane] on each surface", "what_changes": "the surface"}, {"series": "Selective deposition: each precursor on a layer of SiMe₂(NMe₂)₂ [bis(dimethylamino)dimethylsilane] on amorphous HfO₂ with 6.7 OH per nm²", "what_changes": "the precursor"}, {"series": "Selective deposition: Hf(OiPr)₄ [tetraisopropoxohafnium] on a layer of each inhibitor on amorphous HfO₂ with 6.7 OH per nm²", "what_changes": "the inhibitor"}], "method": {"slab": "The slab was cut from a glass that the learned potential PET-MAD-S 1.6 quenched from the melt, and that r²SCAN+rVV10 relaxed to zero stress. Its lower part is held, and carries three split water molecules. That potential placed the water, and annealed the slab, and r²SCAN+rVV10 then chose among several forms. Learned potentials proposed the layer's packing. For this record DFT relaxed all but the 49 held atoms of the slab's 139 (Hf₂₈Si₂C₈H₃₆N₂O₆₃), in a periodic cell of 11.05 by 10.82 Å at 92° (1.19 nm²) that is 35 Å high. Those atoms and that height are the full layer's.", "dft": "Plane-wave PAW DFT, with a cutoff of 540 eV (around which the plane waves fade out), the Γ point alone, Gaussian smearing of 0.01 eV and a dipole correction. Each gas is one molecule in a box, at the same cutoff. Structures were converged on r²SCAN+rVV10's own forces, to 0.05 eV/Å, or at worst 0.1, unless a doubt says otherwise, by our optimiser, in which a learned potential only chooses the next point. Each energy is then a single point with a search for lower electronic states, magnetic ones included. The values in HSE06-D3(BJ), optB88-vdW, rev-vdW-DF2 and ωB97M-V are such single points on r²SCAN+rVV10's structures, and not those methods' own minima or saddles.", "search": "The structures were proposed by the potential PET-MAD (PET-MAD-S 1.6, learned from r²SCAN without spin), with D3(BJ) added. For binding, the whole precursor was dropped on the layer from up to 32 starts, and the lowest were briefly annealed with the layer. A reaction's own start counts as bound too, unless the potential's way in to it has a hump that would hinder it. A lower start behind such a hump is noted, or listed as a reaction if it binds by over 1.8 eV. Each search's energies count from the lowest, in DFT, of a few forms of the layer alone, among them any lower one that it had itself made. These reactions were searched, unless a note says otherwise: the sort that is fastest on the clean face and up to two others, at the roomiest places that the layer leaves, and the likeliest of a few sorts of attack on the inhibitor. For each, the precursor was lowered into the layer from up to 32 starts, held with its bonds half made, and annealed. The lowest structures were climbed to saddles, or scanned along those bonds. Where the top was low, the precursor was also drawn back out by stages, to look for a higher point on its way in. DFT then converged the best path's top and its products, but didn't follow the path between them. A saddle has a negative curvature in DFT along the reacting bonds, and may have soft unstable motions besides. Where none was reached, the top is a structure that springs held, without the springs' energy, which can lie above or below the true saddle. Where the way in has a top too, the values are for the one whose free energy at 500 K is estimated to be higher, and each rate takes whichever is higher by its own method and temperature. A second learned potential also annealed some of the best structures, and its structure is used where DFT found that clearly lower. A lower pose or path, or another reaction altogether, may exist.", "warnings": "The optimiser's points go through the program's interface for dynamics, which can warn of a trajectory's energy whenever the search jumps to an unrelated structure. A real change of electronic state at a given structure shows against its single point, and is then listed as a doubt.", "states": "All of these are r²SCAN+rVV10's, unless a key names another method. An atom's number is its place in the cell, and a bonded neighbour is any atom within about 1.3 times the sum of the covalent radii, which at a saddle can be a mere contact. Energies count from the surface before the step, with any arriving gas far away. A slab's gap and edges are those of the whole thin slab at its k-points, surface states and underside included, so they aren't the material's own. The dipole is the whole cell's, and is positive where its positive end is on top. The room above a site is the mean distance to the inhibitors' nearest heavy atom from points 1.5, 3 and 4.5 Å above it, each counted up to 6 Å. Positions are those of the precursor and the atoms that hold it, with the vacuum along +z.", "rates": "Rates are by transition-state theory, from each named method's energies on r²SCAN+rVV10's structures, with a value for each temperature. The spread is the range of the methods' logarithms. rev-vdW-DF2 and optB88-vdW are close kin, so their agreement shows little. Gases are ideal, with their translation, rigid rotation, symmetry number and spin. Estimated vibrations come from a rule of ours, which turns a gas's rigid motions into soft vibrations and is fitted to calculated ones, so their prefactors are only typical ones. On 919 calculated states, most of them outside that fit, it misses the free energy's thermal part by 12% on average (about 13-fold in a rate at 280 °C), and by far more with bulky ligands, so it's shifted to match a like calculated state where there is one. For a bulky precursor that is bonded or reacting on an insulator's layer, that shift instead comes from fits of ours to how tightly its structure is held, made on about 4,000 calculated states. With each face left out in turn, they miss those states' thermal part by 5% on average (about threefold in a rate at 250 °C). They're less sure in the most crowded states, and at a top that is no saddle. Every site is taken to cover 0.2 nm², to match the calculated one, to ignore its neighbours and to trap each molecule that strikes it while it's empty. Desorption follows from that by detailed balance. “At once” marks a constant over kT/h, about 10¹³ s⁻¹, where this theory fails and no spread is given. A reaction's rate is how fast an unreacted site is converted for good, if that were its only reaction. A product can fall back until its by-product leaves, or until a further step uses it up, which is assumed to take a second. Only the time that a site spends unreacted is counted, so a rate can exceed that step's. The rate includes the wait for a molecule, so it can't exceed the collisions, and methods that all reach that limit may still differ on the barrier. Tunnelling, other conformers and a weakly bound molecule's free gliding are left out, so the spread isn't the whole error. These are single steps on an ideal face, and not rates of growth."}, "known_errors": ["This method's transition states missed our check against measurements: r²SCAN+rVV10 put 18 of 19, mostly of small molecules on silicon and metals, lower against the gas than experiments do, and was off by 0.38 eV on average (76% of their mean size, or 3.7 decades in a rate at 250 °C), and rev-vdW-DF2 by 0.30 eV (59%). A second check judged r²SCAN+rVV10's mean errors by pass marks that we fixed beforehand. Its measurements are mostly of small molecules, and its desorptions mostly of weakly bound ones, near 200 K. The 55 free-energy barriers to desorption from metals were 22% off, mostly too high, which passes, but is no better than guessing one value for all (rev-vdW-DF2 was 30% off, mostly too low, and misses). Without Au and Ag r²SCAN+rVV10's error is 32%, which would miss. The 31 on bare oxides and graphite were 18% off, which passes (rev-vdW-DF2 was 29% off, and misses). The 20 prefactors of desorption were 1.5 decades off, mostly too high, which only just passes, but is no better than guessing one value for all. The 16 free-energy barriers to a first reaction on metals were 26% off, mostly too low, which misses (rev-vdW-DF2 was 26% off, mostly too low, and misses). The 14 free-energy barriers to a layer's decomposition on metals were 51% off, mostly too high, which misses, and is no better than guessing one value for all (rev-vdW-DF2 was 50% off, and misses). The worst was four times too high, in a perfect layer that left its fragments no free site, and 3 more layers gave no value. The 10 chances that a precursor reacts at a collision were 4.2 decades off, too high in 8, which misses, and is no better than guessing one value for all (rev-vdW-DF2 was 4.0 decades off, too high in 8, and misses). About half of those references are our estimates from the dose that saturates a face, whereas the calculation is for its best site. The 12 chances that H₂ or CH₄ reacts at a collision with a metal were 1.6 decades off, too high in 12, which passes (rev-vdW-DF2 was 1.0 decades off, too high in 10, and passes). The 43 full layers' densities were 27% off, which misses. On metals the outcome was right for 42 of 43 molecules that react on heating, and 18 of 27 that leave whole, which misses. Another 5 of its slowest cases hadn't ended. No rate was checked for a precursor of Mo, Ru or Hf, on a native oxide, or for any precursor on a layer.", "The layer is one packing in a small periodic cell, on an ideal slab, and a missing molecule repeats in every cell. A real layer has a range of gaps, and boundaries and dirt, and can spread aside to make room. A co-reactant can also change it, as by hydrolysing a silane's remaining ligands. So these numbers don't say whether a real film grows. No barrier in a layer has been checked against a measurement.", "Forty cases on layers were searched again, from another seed and with twice the effort. In r²SCAN+rVV10, 76 bound states moved by 0.06 eV on average (5% of the binding), and three were lower by 0.2 to 0.9 eV. 126 reactions' tops moved by 0.15 eV (13% of their mean distance from the gas's level): 12 were lower by 0.2 to 1.3 eV, and 14 higher by 0.2 to 1.0. So the fastest rate at 250 °C moved over a hundredfold on 17 of 75 faces. Both searches share their potentials and their rules for sites, and can miss the same path.", "Outside the rates, energies are electronic ones, extrapolated to no smearing, with no zero-point, thermal or entropy terms and no spin–orbit coupling. They hold for this slab and coverage, and the slab's size wasn't varied for this case.", "These are calculated steps on ideal slabs, and no forecast of whether or where a film grows, even where the methods agree. A rule that we built on such steps called 22 of 50 published cases of selective deposition rightly (44%), where always saying “no selectivity” gets 25."], "doubts": ["This is one patch of 1.2 nm² of one glass, whose sites differ from each other and from other patches'."], "on_the_full_layer": {"the_layer_alone": {"room_above_the_roomiest_site_Å": 3.7, "gap_eV": {"r²SCAN+rVV10": 4.33, "HSE06-D3(BJ)": 5.31}, "band_edges_from_the_vacuum_eV": {"r²SCAN+rVV10": {"highest_filled": -5.4, "lowest_empty": -1.07}, "HSE06-D3(BJ)": {"highest_filled": -6.08, "lowest_empty": -0.78}}, "dipole_e_Å": 0.68}, "binding": {"doubts": ["Some of these results are doubtful; see the notes after them."], "value": {"quantity": "adsorption energy of the whole precursor, which is negative where it binds", "eV": {"r²SCAN+rVV10": -1.01, "HSE06-D3(BJ)": -1.15, "optB88-vdW": -1.4, "rev-vdW-DF2": -0.88, "ωB97M-V": -1.14}, "agreement": "The slab's 5 methods with dispersion agree on the sign, and span 0.52 eV, or 51% of r²SCAN+rVV10's value."}, "held_by": "no bond or hydrogen bond, going by distances", "shortest_distances_Å": {"its Hf to an inhibitor's H": 3.14}, "height_of_its_Hf_above_the_undisturbed_layer's_highest_heavy_atom_Å": 1.0, "bader_charge_of_the_bound_molecule_e": -0.01, "notes_on_the_results": {"doubts": ["The bound precursor comes within 2.9 Å of its periodic image, so its energy includes that contact."]}}, "reactions": [{"sort": "exchange of its OiPr with the face's O–H", "equation": "O–H* + Hf(OiPr)₄ → O–Hf(OiPr)₃* + iPrOH"}, {"sort": "an attack across the Si–O bond that anchors the inhibitor", "equation": "O–[C₄H₁₂NSi]* + Hf(OiPr)₄ → O–Hf(OiPr)₃* + [C₄H₁₂NSi]OiPr", "outcome": "DFT converged a saddle, which in the learned potential leads from the whole precursor to the products. On the way in between the inhibitors, the potential found no hump that lay above both its own top of the reaction and a level 1.1 eV under the gas.", "values": [{"quantity": "energy of the saddle, from the layer and the gas apart", "eV": {"r²SCAN+rVV10": 0.97, "HSE06-D3(BJ)": 1.06, "optB88-vdW": 0.65, "rev-vdW-DF2": 1.25, "ωB97M-V": 0.67}, "agreement": "The slab's 5 methods with dispersion agree on the sign, and span 0.60 eV, or 62% of r²SCAN+rVV10's value."}, {"quantity": "barrier, from the bound precursor to the saddle", "eV": {"r²SCAN+rVV10": 1.97, "HSE06-D3(BJ)": 2.21, "optB88-vdW": 2.05, "rev-vdW-DF2": 2.13, "ωB97M-V": 1.81}, "agreement": "The slab's 5 methods with dispersion span 0.40 eV, or 20% of r²SCAN+rVV10's value."}, {"quantity": "reaction energy with all the products on the surface, from the layer and the gas apart", "eV": {"r²SCAN+rVV10": -1.01, "HSE06-D3(BJ)": -0.91, "optB88-vdW": -1.3, "rev-vdW-DF2": -0.67, "ωB97M-V": -1.3}, "agreement": "The slab's 5 methods with dispersion agree on the sign, and span 0.63 eV, or 62% of r²SCAN+rVV10's value."}, {"quantity": "reaction energy with its last product in the gas, from the layer and the gas apart", "eV": {"r²SCAN+rVV10": -0.25, "HSE06-D3(BJ)": -0.32, "optB88-vdW": -0.38, "rev-vdW-DF2": -0.14, "ωB97M-V": -0.35}, "agreement": "The slab's 5 methods with dispersion agree on the sign, and span 0.24 eV, or 96% of r²SCAN+rVV10's value."}], "states": [{"state": "the reaction's top", "energy_eV": 0.97, "lengths_Å": {"Si104–O144": 1.79, "Hf140–O102": 2.05, "Si104–O102": 2.32, "Hf140–O144": 2.19}, "height_of_its_Hf_above_the_undisturbed_layer's_highest_heavy_atom_Å": -0.8, "bonded_neighbours_Å": {"O102": "Hf140 2.05, Hf55 2.05", "Si104": "O144 1.79, N114 1.80, C109 1.87, C105 1.88", "Hf140": "O177 1.94, O166 1.97, O155 1.98, O102 2.05, O144 2.19", "O144": "C142 1.47, Si104 1.79, Hf140 2.19"}, "bader_charges_e": {"O102": -1.36, "Si104": 3.06, "Hf140": 2.68, "O144": -1.36}, "gap_eV": {"r²SCAN+rVV10": 4.21, "HSE06-D3(BJ)": 4.89}, "dipole_e_Å": 0.98}, {"state": "the products on the surface", "energy_eV": -1.01, "lengths_Å": {"Si104–O144": 1.67, "Hf140–O102": 1.94, "Si104–O102": 4.76, "Hf140–O144": 2.44}, "height_of_its_Hf_above_the_undisturbed_layer's_highest_heavy_atom_Å": -1.1, "bonded_neighbours_Å": {"O102": "Hf140 1.94, Hf55 2.00", "Si104": "O144 1.67, N114 1.78, C109 1.85, C105 1.86", "Hf140": "O102 1.94, O166 1.96, O155 2.01, O177 2.07, O144 2.44, N114 2.53", "O144": "C142 1.45, Si104 1.67, Hf140 2.44"}, "bader_charges_e": {"O102": -1.3, "Si104": 3.08, "Hf140": 2.68, "O144": -1.43}, "gap_eV": {"r²SCAN+rVV10": 4.29, "HSE06-D3(BJ)": 5.12}, "dipole_e_Å": 0.93}, {"state": "the surface without what leaves", "energy_eV": -0.25, "lengths_Å": {"Hf140–O102": 1.92}, "height_of_its_Hf_above_the_undisturbed_layer's_highest_heavy_atom_Å": -1.3, "bonded_neighbours_Å": {"O102": "Hf140 1.92, Hf55 1.99", "Hf140": "O155 1.92, O102 1.92, O177 1.93, O166 1.96"}, "bader_charges_e": {"O102": -1.3, "Hf140": 2.61}, "gap_eV": {"r²SCAN+rVV10": 4.35, "HSE06-D3(BJ)": 5.42}, "dipole_e_Å": 0.58}]}], "not_searched": ["The clean face's reaction Hf(OiPr)₄ → Hf(OiPr)₃* + OiPr* wasn't searched here."], "rates": {"celsius": [150, 250, 350], "gas_pressure_Pa": 10, "log10_collisions_with_a_site_per_second": [4.1, 4.1, 4.0], "the_whole_molecule": {"vibrations": "estimated", "entropy_of_adsorption_J_per_mol_K_at_250_C_and_1_bar": -230, "desorption": {"log10_prefactor_per_second_at_250_C": 19.9, "arrhenius_activation_energy_eV_at_250_C": {"r²SCAN+rVV10": 0.89, "rev-vdW-DF2": 0.76, "optB88-vdW": 1.29, "HSE06-D3(BJ)": 1.04, "ωB97M-V": 1.03}, "log10_rate_constant_per_second": {"r²SCAN+rVV10": [9.2, 11.3, 12.6], "rev-vdW-DF2": [10.7, 12.5, "at once"], "optB88-vdW": [4.5, 7.4, 9.4], "HSE06-D3(BJ)": [7.5, 9.9, 11.5], "ωB97M-V": [7.6, 10.0, 11.5], "spread": [6.2, 5.1, null]}}, "log10_share_of_sites_taken_if_it_did_not_react": {"r²SCAN+rVV10": [-5.1, -7.2, -8.6], "rev-vdW-DF2": [-6.6, -8.5, -9.7], "optB88-vdW": [-0.5, -3.4, -5.4], "HSE06-D3(BJ)": [-3.4, -5.8, -7.5], "ωB97M-V": [-3.5, -5.9, -7.5], "spread": [6.1, 5.1, 4.3]}}, "reactions": [{"equation": "O–H* + Hf(OiPr)₄ → O–Hf(OiPr)₃* + iPrOH"}, {"equation": "O–[C₄H₁₂NSi]* + Hf(OiPr)₄ → O–Hf(OiPr)₃* + [C₄H₁₂NSi]OiPr, where the inhibitor's group is in square brackets", "vibrations": "estimated", "over_its_transition_state_from_the_bound_molecule": {"log10_prefactor_per_second_at_250_C": 8.9, "log10_rate_constant_per_second": {"r²SCAN+rVV10": [-14.6, -10.1, -7.0], "rev-vdW-DF2": [-16.4, -11.6, -8.3], "optB88-vdW": [-15.5, -10.8, -7.6], "HSE06-D3(BJ)": [-17.4, -12.4, -8.9], "ωB97M-V": [-12.6, -8.5, -5.7], "spread": [4.8, 3.9, 3.2]}}, "log10_rate_per_site_per_second_if_it_were_the_only_reaction": {"r²SCAN+rVV10": [-19.7, -17.3, -15.6], "rev-vdW-DF2": [-23.1, -20.0, -17.9], "optB88-vdW": [-16.0, -14.2, -13.0], "HSE06-D3(BJ)": [-20.8, -18.2, -16.4], "ωB97M-V": [-16.2, -14.5, -13.3], "spread": [7.1, 5.8, 4.9]}}]}}, "on_the_layer_with_one_molecule_missing": {"the_layer_alone": {"room_above_the_roomiest_site_Å": 5.7, "gap_eV": {"r²SCAN+rVV10": 4.3, "HSE06-D3(BJ)": 5.3}, "band_edges_from_the_vacuum_eV": {"r²SCAN+rVV10": {"highest_filled": -5.47, "lowest_empty": -1.17}, "HSE06-D3(BJ)": {"highest_filled": -6.18, "lowest_empty": -0.87}}, "dipole_e_Å": 0.61}, "binding": {"doubts": ["Some of these results are doubtful; see the notes after them."], "value": {"quantity": "adsorption energy of the whole precursor, which is negative where it binds", "eV": {"r²SCAN+rVV10": -1.83, "HSE06-D3(BJ)": -1.98, "optB88-vdW": -2.12, "rev-vdW-DF2": -1.49, "ωB97M-V": -1.9}, "agreement": "The slab's 5 methods with dispersion agree on the sign, and span 0.63 eV, or 34% of r²SCAN+rVV10's value."}, "held_by": "bonding of its Hf to the face's O and hydrogen bonding of its O to the face's H", "shortest_distances_Å": {"its O to the face's H": 1.72, "its Hf to the face's O": 2.29}, "height_of_its_Hf_above_the_undisturbed_layer's_highest_heavy_atom_Å": -2.1, "bader_charge_of_the_bound_molecule_e": 0.01, "changes_among_the_surface's_own_bonds": "O51–Hf55 parted", "notes_on_the_results": {"doubts": ["The bound precursor comes within 2.4 Å of its periodic image, so its energy includes that contact."]}}, "reactions": [{"sort": "exchange of its OiPr with the face's O–H", "equation": "O–H* + Hf(OiPr)₄ → O–Hf(OiPr)₃* + iPrOH", "outcome": "DFT converged a saddle, which in the learned potential leads from the whole precursor to the products. On the way in between the inhibitors, the potential found no hump that lay above both its own top of the reaction and a level 1.1 eV under the gas.", "values": [{"quantity": "energy of the saddle, from the layer and the gas apart", "eV": {"r²SCAN+rVV10": -1.51, "HSE06-D3(BJ)": -1.64, "optB88-vdW": -1.79, "rev-vdW-DF2": -1.17, "ωB97M-V": -1.54}, "agreement": "The slab's 5 methods with dispersion agree on the sign, and span 0.62 eV, or 41% of r²SCAN+rVV10's value."}, {"quantity": "barrier, from the bound precursor to the saddle", "eV": {"r²SCAN+rVV10": 0.32, "HSE06-D3(BJ)": 0.33, "optB88-vdW": 0.33, "rev-vdW-DF2": 0.33, "ωB97M-V": 0.36}, "agreement": "The slab's 5 methods with dispersion span 0.04 eV, or 12% of r²SCAN+rVV10's value."}, {"quantity": "that top less the same reaction's on the clean face, each from its own reactants apart, in its own cell and at its own best site, which needn't be the same one", "eV": {"r²SCAN+rVV10": 1.17, "HSE06-D3(BJ)": 1.06, "optB88-vdW": 0.8, "rev-vdW-DF2": 0.96, "ωB97M-V": 1.2}, "agreement": "The slab's 5 methods with dispersion agree on the sign, and span 0.40 eV, or 34% of r²SCAN+rVV10's value."}, {"quantity": "reaction energy with all the products on the surface, from the layer and the gas apart", "eV": {"r²SCAN+rVV10": -2.16, "HSE06-D3(BJ)": -2.31, "optB88-vdW": -2.41, "rev-vdW-DF2": -1.73, "ωB97M-V": -2.34}, "agreement": "The slab's 5 methods with dispersion agree on the sign, and span 0.68 eV, or 31% of r²SCAN+rVV10's value."}, {"quantity": "reaction energy with its last product in the gas, from the layer and the gas apart", "eV": {"r²SCAN+rVV10": -1.37, "HSE06-D3(BJ)": -1.61, "optB88-vdW": -1.57, "rev-vdW-DF2": -1.1, "ωB97M-V": -1.44}, "agreement": "The slab's 5 methods with dispersion agree on the sign, and span 0.51 eV, or 37% of r²SCAN+rVV10's value."}], "states": [{"state": "the reaction's top", "energy_eV": -1.51, "lengths_Å": {"H96–O138": 1.18, "Hf123–O82": 2.18, "O82–H96": 1.25, "Hf123–O138": 2.23}, "height_of_its_Hf_above_the_undisturbed_layer's_highest_heavy_atom_Å": -2.3, "other_changes_among_the_surface's_own_bonds": "O51–Hf55 parted", "bonded_neighbours_Å": {"O82": "H96 1.25, Hf123 2.18, Hf74 2.24, Hf64 2.36", "H96": "O138 1.18, O82 1.25, Hf123 2.22", "Hf123": "O160 1.93, O127 1.94, O149 1.96, O82 2.18, O138 2.23, H96 2.22", "O138": "H96 1.18, C136 1.45, Hf123 2.23"}, "bader_charges_e": {"O82": -1.39, "H96": 0.61, "Hf123": 2.66, "O138": -1.24}, "gap_eV": {"r²SCAN+rVV10": 4.37, "HSE06-D3(BJ)": 5.23}, "dipole_e_Å": 0.89}, {"state": "the products on the surface", "energy_eV": -2.16, "lengths_Å": {"H96–O138": 1.0, "Hf123–O82": 2.01, "O82–H96": 2.38, "Hf123–O138": 2.3}, "height_of_its_Hf_above_the_undisturbed_layer's_highest_heavy_atom_Å": -2.6, "other_changes_among_the_surface's_own_bonds": "O51–Hf55 parted", "bonded_neighbours_Å": {"O82": "Hf123 2.01, Hf74 2.16, Hf64 2.25", "H96": "O138 1.00", "Hf123": "O160 1.94, O127 1.97, O149 1.98, O82 2.01, O138 2.30", "O138": "H96 1.00, C136 1.45, Hf123 2.30"}, "bader_charges_e": {"O82": -1.37, "H96": 0.64, "Hf123": 2.68, "O138": -1.22}, "gap_eV": {"r²SCAN+rVV10": 4.41, "HSE06-D3(BJ)": 5.43}, "dipole_e_Å": 0.78}, {"state": "the surface without what leaves", "energy_eV": -1.37, "lengths_Å": {"Hf123–O82": 2.08}, "height_of_its_Hf_above_the_undisturbed_layer's_highest_heavy_atom_Å": -3.2, "bonded_neighbours_Å": {"O82": "Hf123 2.08, Hf74 2.10, Hf64 2.13", "Hf123": "O160 1.95, O149 1.97, O127 1.97, O82 2.08, O83 2.16"}, "bader_charges_e": {"O82": -1.36, "Hf123": 2.67}, "gap_eV": {"r²SCAN+rVV10": 4.27, "HSE06-D3(BJ)": 5.37}, "dipole_e_Å": 0.49}], "positions_Å": {"the reaction's top": "Hf64 2.25 10.08 14.76; Hf74 4.56 12.28 15.93; O82 3.10 10.84 16.83; H96 2.16 11.53 17.28; Hf123 2.93 10.25 18.92; C124 0.20 7.04 19.00; C125 1.31 7.70 19.81; C126 2.14 6.68 20.57; O127 2.17 8.46 18.95; H128 -0.51 6.56 19.67; H129 0.61 6.28 18.33; H130 -0.34 7.77 18.40; H131 0.86 8.41 20.53; H132 2.58 5.96 19.87; H133 1.51 6.13 21.28; H134 2.95 7.16 21.12; C135 -0.45 10.77 18.63; C136 0.20 12.09 18.26; C137 -0.18 13.22 19.18; O138 1.64 11.94 18.26; H139 -0.13 9.98 17.94; H140 -1.54 10.84 18.55; H141 -0.20 10.49 19.66; H142 -0.08 12.33 17.23; H143 0.25 14.17 18.84; H144 0.16 13.02 20.19; H145 -1.26 13.33 19.20; C146 7.19 9.50 19.56; C147 5.74 9.19 19.89; C148 5.45 9.48 21.35; O149 4.87 9.96 19.04; H150 7.40 10.55 19.73; H151 7.42 9.23 18.52; H152 7.85 8.91 20.20; H153 5.54 8.14 19.67; H154 5.58 10.54 21.55; H155 4.43 9.20 21.62; H156 6.15 8.93 21.99; C157 1.92 9.89 22.90; C158 2.47 11.06 22.11; C159 1.64 12.31 22.33; O160 2.54 10.73 20.74; H161 2.51 8.99 22.73; H162 0.89 9.69 22.59; H163 1.92 10.11 23.97; H164 3.50 11.27 22.45; H165 1.99 13.13 21.71; H166 1.69 12.62 23.38; H167 0.59 12.11 22.09"}}, {"sort": "an attack across the Si–O bond that anchors the inhibitor", "equation": "O–[C₄H₁₂NSi]* + Hf(OiPr)₄ → O–Hf(OiPr)₃* + [C₄H₁₂NSi]OiPr", "outcome": "DFT converged a saddle, which in the learned potential leads from the whole precursor to the products. On the way in between the inhibitors, the potential found no hump that lay above both its own top of the reaction and a level 1.1 eV under the gas.", "values": [{"quantity": "energy of the saddle, from the layer and the gas apart", "eV": {"r²SCAN+rVV10": -0.33, "HSE06-D3(BJ)": -0.37, "optB88-vdW": -0.54, "rev-vdW-DF2": -0.03, "ωB97M-V": -0.42}, "agreement": "The slab's 5 methods with dispersion agree on the sign, and span 0.51 eV, or 155% of r²SCAN+rVV10's value."}, {"quantity": "barrier, from the bound precursor to the saddle", "eV": {"r²SCAN+rVV10": 1.51, "HSE06-D3(BJ)": 1.61, "optB88-vdW": 1.58, "rev-vdW-DF2": 1.47, "ωB97M-V": 1.48}, "agreement": "The slab's 5 methods with dispersion span 0.14 eV, or 9% of r²SCAN+rVV10's value."}, {"quantity": "reaction energy with all the products on the surface, from the layer and the gas apart", "eV": {"r²SCAN+rVV10": -1.25, "HSE06-D3(BJ)": -1.27, "optB88-vdW": -1.49, "rev-vdW-DF2": -0.93, "ωB97M-V": -1.39}, "agreement": "The slab's 5 methods with dispersion agree on the sign, and span 0.56 eV, or 45% of r²SCAN+rVV10's value."}, {"quantity": "reaction energy with its last product in the gas, from the layer and the gas apart", "eV": {"r²SCAN+rVV10": -0.21, "HSE06-D3(BJ)": -0.25, "optB88-vdW": -0.22, "rev-vdW-DF2": -0.09, "ωB97M-V": -0.2}, "agreement": "The slab's 5 methods with dispersion agree on the sign, and span 0.16 eV, or 76% of r²SCAN+rVV10's value."}], "states": [{"state": "the reaction's top", "energy_eV": -0.33, "lengths_Å": {"Si105–O127": 2.0, "Hf123–O103": 2.18, "Si105–O103": 1.79, "Hf123–O127": 2.11}, "height_of_its_Hf_above_the_undisturbed_layer's_highest_heavy_atom_Å": -1.2, "bonded_neighbours_Å": {"O103": "Si105 1.79, Hf55 2.14, Hf123 2.18", "Si105": "N115 1.79, O103 1.79, O127 2.00, C110 1.90, C106 1.92", "Hf123": "O160 1.92, O138 1.94, O149 1.98, O127 2.11, O103 2.18", "O127": "C125 1.43, Si105 2.00, Hf123 2.11"}, "bader_charges_e": {"O103": -1.49, "Si105": 3.09, "Hf123": 2.66, "O127": -1.32}, "gap_eV": {"r²SCAN+rVV10": 4.29, "HSE06-D3(BJ)": 5.32}, "dipole_e_Å": 0.77}, {"state": "the products on the surface", "energy_eV": -1.25, "lengths_Å": {"Si105–O127": 1.7, "Hf123–O103": 1.96, "Si105–O103": 3.32, "Hf123–O127": 2.4}, "height_of_its_Hf_above_the_undisturbed_layer's_highest_heavy_atom_Å": -0.9, "bonded_neighbours_Å": {"O103": "Hf123 1.96, Hf55 2.00", "Si105": "O127 1.70, N115 1.74, C110 1.85, C106 1.87", "Hf123": "O138 1.95, O160 1.95, O103 1.96, O149 1.97, O127 2.40", "O127": "C125 1.47, Si105 1.70, Hf123 2.40"}, "bader_charges_e": {"O103": -1.31, "Si105": 3.09, "Hf123": 2.65, "O127": -1.41}, "gap_eV": {"r²SCAN+rVV10": 4.31, "HSE06-D3(BJ)": 5.19}, "dipole_e_Å": 0.84}, {"state": "the surface without what leaves", "energy_eV": -0.21, "lengths_Å": {"Hf123–O103": 1.99}, "height_of_its_Hf_above_the_undisturbed_layer's_highest_heavy_atom_Å": -1.8, "other_changes_among_the_surface's_own_bonds": "Hf55–O94 parted", "bonded_neighbours_Å": {"O103": "Hf55 1.91, Hf123 1.99", "Hf123": "O160 1.93, O149 1.97, O138 1.99, O103 1.99, O94 2.25"}, "bader_charges_e": {"O103": -1.29, "Hf123": 2.67}, "gap_eV": {"r²SCAN+rVV10": 4.27, "HSE06-D3(BJ)": 5.4}, "dipole_e_Å": 0.17}]}], "not_searched": ["The clean face's reaction Hf(OiPr)₄ → Hf(OiPr)₃* + OiPr* wasn't searched here."], "rates": {"celsius": [150, 250, 350], "gas_pressure_Pa": 10, "log10_collisions_with_a_site_per_second": [4.1, 4.1, 4.0], "the_whole_molecule": {"vibrations": "estimated", "entropy_of_adsorption_J_per_mol_K_at_250_C_and_1_bar": -284, "desorption": {"log10_prefactor_per_second_at_250_C": 22.6, "arrhenius_activation_energy_eV_at_250_C": {"r²SCAN+rVV10": 1.72, "rev-vdW-DF2": 1.38, "optB88-vdW": 2.0, "HSE06-D3(BJ)": 1.86, "ωB97M-V": 1.78}, "log10_rate_constant_per_second": {"r²SCAN+rVV10": [2.2, 6.1, 8.7], "rev-vdW-DF2": [6.2, 9.4, 11.5], "optB88-vdW": [-1.2, 3.3, 6.4], "HSE06-D3(BJ)": [0.5, 4.7, 7.6], "ωB97M-V": [1.4, 5.5, 8.2], "spread": [7.4, 6.1, 5.1]}}, "log10_share_of_sites_taken_if_it_did_not_react": {"r²SCAN+rVV10": [0.0, -2.1, -4.7], "rev-vdW-DF2": [-2.1, -5.3, -7.5], "optB88-vdW": [0.0, -0.1, -2.4], "HSE06-D3(BJ)": [0.0, -0.8, -3.6], "ωB97M-V": [0.0, -1.4, -4.2], "spread": [2.1, 5.2, 5.1]}}, "reactions": [{"equation": "O–H* + Hf(OiPr)₄ → O–Hf(OiPr)₃* + iPrOH", "vibrations": "estimated", "over_its_transition_state_from_the_bound_molecule": {"log10_prefactor_per_second_at_250_C": 12.5, "arrhenius_activation_energy_eV_at_250_C": {"r²SCAN+rVV10": 0.21, "rev-vdW-DF2": 0.22, "optB88-vdW": 0.22, "HSE06-D3(BJ)": 0.23, "ωB97M-V": 0.25}, "log10_rate_constant_per_second": {"r²SCAN+rVV10": [10.0, 10.5, 10.8], "rev-vdW-DF2": [9.9, 10.4, 10.8], "optB88-vdW": [9.9, 10.4, 10.7], "HSE06-D3(BJ)": [9.8, 10.3, 10.7], "ωB97M-V": [9.6, 10.1, 10.5], "spread": [0.4, 0.4, 0.3]}}, "log10_reverse_rate_constant_per_second": {"r²SCAN+rVV10": [6.9, 8.1, 9.0], "rev-vdW-DF2": [8.0, 9.0, 9.7], "optB88-vdW": [7.2, 8.4, 9.2], "HSE06-D3(BJ)": [6.8, 8.0, 8.9], "ωB97M-V": [5.2, 6.7, 7.8], "spread": [2.8, 2.3, 1.9]}, "desorption_of_its_by_product": {"log10_prefactor_per_second_at_250_C": 18.7, "arrhenius_activation_energy_eV_at_250_C": {"r²SCAN+rVV10": 0.68, "optB88-vdW": 0.73, "ωB97M-V": 0.78}, "log10_rate_constant_per_second": {"r²SCAN+rVV10": [10.6, 12.2, "at once"], "rev-vdW-DF2": [12.6, "at once", "at once"], "optB88-vdW": [10.0, 11.7, 12.8], "HSE06-D3(BJ)": [11.8, "at once", "at once"], "ωB97M-V": [9.4, 11.2, 12.4], "spread": [3.2, null, null]}}, "log10_chance_that_a_colliding_molecule_reacts_before_it_leaves": {"r²SCAN+rVV10": [0.0, 0.0, 0.0], "rev-vdW-DF2": [0.0, 0.0, -0.8], "optB88-vdW": [0.0, 0.0, 0.0], "HSE06-D3(BJ)": [0.0, 0.0, 0.0], "ωB97M-V": [0.0, 0.0, 0.0], "spread": [0.0, 0.0, 0.8]}, "log10_rate_per_site_per_second_if_it_were_the_only_reaction": {"r²SCAN+rVV10": [4.1, 4.1, 4.0], "rev-vdW-DF2": [4.1, 4.0, 3.2], "optB88-vdW": [4.1, 4.1, 4.0], "HSE06-D3(BJ)": [4.1, 4.1, 4.0], "ωB97M-V": [4.1, 4.1, 4.0], "spread": [0.0, 0.1, 0.8]}}, {"equation": "O–[C₄H₁₂NSi]* + Hf(OiPr)₄ → O–Hf(OiPr)₃* + [C₄H₁₂NSi]OiPr, where the inhibitor's group is in square brackets", "vibrations": "estimated", "over_its_transition_state_from_the_bound_molecule": {"log10_prefactor_per_second_at_250_C": 12.4, "log10_rate_constant_per_second": {"r²SCAN+rVV10": [-5.3, -1.9, 0.4], "rev-vdW-DF2": [-4.8, -1.6, 0.7], "optB88-vdW": [-6.2, -2.7, -0.2], "HSE06-D3(BJ)": [-6.5, -2.9, -0.5], "ωB97M-V": [-5.0, -1.7, 0.6], "spread": [1.7, 1.3, 1.2]}}, "log10_rate_per_site_per_second_if_it_were_the_only_reaction": {"r²SCAN+rVV10": [-5.3, -4.0, -4.4], "rev-vdW-DF2": [-6.9, -6.9, -6.8], "optB88-vdW": [-6.2, -2.7, -2.7], "HSE06-D3(BJ)": [-6.5, -3.7, -4.0], "ωB97M-V": [-5.0, -3.1, -3.6], "spread": [1.9, 4.2, 4.1]}}]}}, "run_times": ["annealing of the layer with the learned potential PET-MAD and D3(BJ), 2 runs (122 to 139 atoms): 236 to 352 s each on 16 vCPUs (AMD EPYC).", "search for the precursor's poses on the layer with the learned potential PET-MAD and D3(BJ), 2 runs (167 to 184 atoms): 1,145 to 1,830 s each on 16 vCPUs (AMD EPYC).", "search for the precursor's reaction in the layer with the learned potential PET-MAD and D3(BJ), 4 runs (167 to 184 atoms): 4,339 to 7,957 s each on 16 vCPUs (AMD EPYC).", "r²SCAN+rVV10 relaxation of a molecule in the DFT code, with the learned potential PET-MAD choosing the steps (45 atoms): 133 s on 16 vCPUs (AMD EPYC).", "r²SCAN+rVV10 single point of a molecule in the DFT code, with a search for lower electronic states (45 atoms): 87 s on 16 vCPUs (AMD EPYC).", "r²SCAN+rVV10 relaxation, with the learned potential PET-MAD choosing the steps, 21 runs (122 to 184 atoms): 28 to 480 s each on 16 vCPUs (AMD EPYC, Intel Xeon).", "anneals by molecular dynamics, and relaxations with a learned potential, and not DFT, 6 runs (167 to 184 atoms): 45 to 128 s each on one shared H100.", "r²SCAN+rVV10 single point, with a search for lower electronic states, 17 runs (122 to 184 atoms): 113 to 916 s each on 16 vCPUs (AMD EPYC, Intel Xeon).", "r²SCAN+rVV10 search for a saddle in the DFT code, with the learned potential PET-MAD choosing the steps, 5 runs (167 to 184 atoms): 98 to 520 s each on 16 vCPUs (AMD EPYC, Intel Xeon).", "r²SCAN+rVV10 held relaxation, with the learned potential PET-MAD choosing the steps (184 atoms): 302 s on 16 vCPUs (Intel Xeon).", "r²SCAN+rVV10 relaxation of a molecule in the DFT code, with the learned potential PET-MAD choosing the steps, 3 runs (12 to 29 atoms): 23 to 75 s each on 8 vCPUs (AMD EPYC, Intel Xeon).", "r²SCAN+rVV10 single point of a molecule in the DFT code, with a search for lower electronic states, 3 runs (12 to 29 atoms): 27 to 70 s each on 8 vCPUs (AMD EPYC, Intel Xeon).", "rev-vdW-DF2 single point, with a search for lower electronic states, 2 runs (122 to 139 atoms): 93 to 135 s each on 16 vCPUs (Intel Xeon).", "optB88-vdW single point, with a search for lower electronic states, 2 runs (122 to 139 atoms): 65 to 75 s each on 16 vCPUs (AMD EPYC).", "HSE06-D3(BJ) single point, with a search for lower electronic states, 2 runs (122 to 139 atoms): 901 to 1,740 s each on 16 vCPUs (Intel Xeon).", "ωB97M-V single point, with a search for lower electronic states, 2 runs (122 to 139 atoms): 1,744 to 5,110 s each on 16 vCPUs (AMD EPYC, Intel Xeon).", "rev-vdW-DF2 single point of a molecule in the DFT code, with a search for lower electronic states (45 atoms): 51 s on 16 vCPUs (AMD EPYC).", "optB88-vdW single point of a molecule in the DFT code, with a search for lower electronic states (45 atoms): 54 s on 16 vCPUs (AMD EPYC).", "HSE06-D3(BJ) single point of a molecule in the DFT code, with a search for lower electronic states (45 atoms): 15 s on one H200.", "ωB97M-V single point of a molecule in the DFT code, with a search for lower electronic states (45 atoms): 24 s on one H200.", "rev-vdW-DF2 single point of a molecule in the DFT code, with a search for lower electronic states, 3 runs (12 to 29 atoms): 20 to 34 s each on 8 vCPUs (AMD EPYC).", "optB88-vdW single point of a molecule in the DFT code, with a search for lower electronic states, 3 runs (12 to 29 atoms): 20 to 35 s each on 8 vCPUs (AMD EPYC).", "HSE06-D3(BJ) single point of a molecule in the DFT code, with a search for lower electronic states (12 atoms): 29 s on 8 vCPUs (AMD EPYC).", "ωB97M-V single point of a molecule in the DFT code, with a search for lower electronic states (12 atoms): 65 s on 8 vCPUs (AMD EPYC).", "HSE06-D3(BJ) single point of a molecule in the DFT code, with a search for lower electronic states, 2 runs (29 atoms): 40 to 48 s each on 16 vCPUs (AMD EPYC).", "ωB97M-V single point of a molecule in the DFT code, with a search for lower electronic states, 2 runs (29 atoms): 88 to 89 s each on 16 vCPUs (AMD EPYC).", "rev-vdW-DF2 single points on 8 structures in the DFT code, with a search for lower electronic states (184 atoms): 570 s on 16 vCPUs (AMD EPYC).", "optB88-vdW single points on 8 structures in the DFT code, with a search for lower electronic states (184 atoms): 1,087 s on 16 vCPUs (Intel Xeon).", "HSE06-D3(BJ) single points on 8 structures in the DFT code, with a search for lower electronic states (184 atoms): 6,691 s on 16 vCPUs (Intel Xeon).", "a run of the DFT code that needed more memory (155 atoms): 13,152 s on 16 vCPUs (AMD EPYC).", "ωB97M-V single points on 8 structures in the DFT code, with a search for lower electronic states (184 atoms): 8,607 s on 32 vCPUs (AMD EPYC).", "r²SCAN+rVV10 force constants by finite differences in the DFT code, 7 runs (45 to 184 atoms): 233 to 3,704 s each on 16 vCPUs (AMD EPYC, Intel Xeon).", "rev-vdW-DF2 single points on 7 structures in the DFT code, with a search for lower electronic states (167 atoms): 673 s on 16 vCPUs (AMD EPYC).", "optB88-vdW single points on 7 structures in the DFT code, with a search for lower electronic states (167 atoms): 682 s on 16 vCPUs (AMD EPYC).", "HSE06-D3(BJ) single points on 7 structures in the DFT code, with a search for lower electronic states (167 atoms): 10,750 s on 16 vCPUs (Intel Xeon).", "ωB97M-V single points on 7 structures in the DFT code, with a search for lower electronic states (167 atoms): 31,376 s on 16 vCPUs (Intel Xeon)."]}